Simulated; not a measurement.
{"formula": "RbNpIrO6", "space_group": "Imma", "property": "band gap", "method": {"name": "HSE06, without phonons or spin–orbit coupling", "program": "dft", "known_error": "We have no test on such magnets, and in our tests on four magnetic dioxides of actinides HSE06 missed the measured gap by 0.3 eV on average."}, "notes": ["HSE06 with spin–orbit coupling isn't set up here for magnets.", "Spin–orbit coupling, which is left out, splits a partly filled f shell, and may change this gap markedly.", "Coordinates of k are in the reciprocal axes of the conventional cell.", "The remaining notes are on the crystal's structure and ground state.", "A partly filled 5f shell has several states in r²SCAN, and a calculation can end in one that is up to 0.1 eV per atom above the lowest, with another gap and another ranking of the magnetic orders.", "The ground state's moments on neptunium are the spins alone, without the orbital moments that spin–orbit coupling brings. The real moments on neptunium, and their order, may be quite different, or they may vanish.", "r²SCAN puts the filled 5f levels of neptunium too high and the empty ones too low, so the real gap may be much wider than r²SCAN's, as it was by 1.5 to 2 eV in our tests of three dioxides.", "The magnetic orders were compared without spin–orbit coupling, which is strong on Ir, and can change which is lowest.", "r²SCAN can choose the wrong magnetic order, or give one to a crystal that really has none."], "caution": "Some of these results are doubtful; see the notes after them.", "structure": {"cell": {"a": 7.16, "b": 7.767, "c": 10.546}, "sites": [["Rb", "4e", 0, 0.25, 0.6168], ["Np", "4a", 0, 0, 0], ["Ir", "4c", 0.25, 0.25, 0.25], ["O", "4e", 0, 0.25, 0.2964], ["O", "4e", 0, 0.25, 0.9232], ["O", "16j", 0.2059, 0.0689, 0.1236]], "relaxed_in": "r²SCAN", "starting_structure": "a calculated one from the Alexandria database"}, "values": {"band_gap_eV": 1.11, "gap_type": "direct", "valence_top_at": "Γ", "conduction_bottom_at": "Γ", "least_direct_gap_eV": 1.11, "band_gap_with_spin_orbit_eV": null}, "ground_state": {"method": "r²SCAN", "program": "dft", "energy_above_hull_meV_per_atom": 58, "band_gap_eV": 0.07, "band_gap_with_spin_orbit_eV": 0.0, "magnetic_order": "antiferromagnetic"}, "notes_on_the_results": {"notes": ["The conduction bands are as low at a point near k = (0, 0.33, 0.05), to within 0.01 eV.", "HSE06's state is the lower of two that were found with the d or f orbitals filled differently, by 12 meV per atom.", "HSE06 can hold up moments and open a false gap in a compound of a 4d or 5d metal that is really a metal, as many ruthenates and molybdates are."]}, "run_times": {"this_property": ["HSE06 single point with band energies, 2 runs (18 atoms, 3×3×3 k-mesh, spin-polarised): 9.8 min (bands at 12 k-points) and 29 min (bands at 10 k-points) on 16 vCPUs (Intel Xeon).", "PBEsol+U single point, 2 runs (18 atoms, 2×2×2 k-mesh, spin-polarised): 30 to 57 s each on 4 vCPUs (Intel Xeon).", "PBEsol+U search for the lowest filling of the orbitals (18 atoms, 2×2×2 k-mesh, spin-polarised, light settings): 2.5 min on 4 vCPUs (Intel Xeon).", "Together these used 11 vCPU-hours."]}}